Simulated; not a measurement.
{"formula": "Sc6Ru5Pt", "space_group": "Cmmm", "property": "relaxed structure and formation energy", "method": {"name": "r²SCAN", "program": "dft", "known_error": "On alloys and other crystals with few anions or none in our tests, it missed measured formation enthalpies by 0.05 eV per atom and volumes by 1.5% on average. Its competing phases and elements may have used any of our builds. Put on one zero, their energies agreed within 0.13 meV per atom in nine of ten, but about one magnetic run in fifty ended in another state."}, "notes": ["A learned potential took the relaxation's first steps, and DFT finished it. No distortion of lower symmetry was looked for, except any that an order of spins or orbitals brings, so the crystal may be unstable against one.", "The values with spin–orbit coupling rest on a further run, with no atom moved. All the others leave it out.", "The hull is built from a list of measured and predicted phases of these elements, in the same method. Most of those were relaxed by a learned potential and then loosely by DFT, which in a few left the potential's cell as it was.", "In our tests the cohesive energies of 22 transition metals missed by 0.4 eV per atom on average, and a compound carries its elements' errors in proportion.", "The states at the Fermi level are averaged over about 0.1 eV.", "A label such as Sc1 counts that element's sites, in the structure's order.", "The formation energy is relative to hcp Sc (ferromagnetic in r²SCAN, unlike the real metal; the moments lower that metal by about 40 meV per Sc atom), hcp Ru and fcc Pt.", "Our list of phases has no other structure of this formula, so none was compared."], "structure": {"cell": {"a": 4.535, "b": 13.578, "c": 6.4}, "sites": [["Sc", "4k", 0, 0, 0.2445], ["Sc", "8n", 0, 0.3308, 0.2478], ["Ru", "2b", 0.5, 0, 0], ["Ru", "4i", 0, 0.166, 0], ["Ru", "4j", 0, 0.166, 0.5], ["Pt", "2c", 0.5, 0, 0.5]], "relaxed_in": "r²SCAN", "before_relaxation": {"source": "a calculated one from the Alexandria database", "space_group": "Cmmm", "cell": {"a": 4.561, "b": 13.63, "c": 6.44}, "sites": [["Sc", "4k", 0, 0, 0.2444], ["Sc", "8n", 0, 0.3303, 0.2479], ["Ru", "2b", 0.5, 0, 0], ["Ru", "4i", 0, 0.1659, 0], ["Ru", "4j", 0, 0.1657, 0.5], ["Pt", "2c", 0.5, 0, 0.5]]}}, "values": {"formation_energy_eV_per_atom": -0.739, "energy_above_hull_meV_per_atom": 0, "cohesive_energy_eV_per_atom": 5.85, "band_gap_eV": 0.0, "states_at_fermi_level_per_eV_per_atom": 0.54, "unenhanced_sommerfeld_coefficient_mJ_per_K2_per_mol_of_atoms": 1.27, "density_g_per_cm3": 8.18, "volume_Å3_per_atom": 16.42, "magnetic_order": "none", "formation_energy_with_spin_orbit_eV_per_atom": -0.734, "band_gap_with_spin_orbit_eV": 0.0, "states_at_fermi_level_with_spin_orbit_per_eV_per_atom": 0.54, "dimensions_of_bonding": 3, "is_polar": false, "nearest_neighbours_Å": {"Sc–Ru": 2.74, "Sc–Pt": 2.8}, "neighbours": {"Sc1": "6 Ru (2 at 2.74, 2 at 2.75 and 2 at 2.78 Å), 2 Pt at 2.80 Å and 6 Sc (1 at 3.13, 4 at 3.23 and 1 at 3.27 Å)", "Sc2": "7 Ru at 2.74 to 2.79 Å, 1 Pt at 2.81 Å and 6 Sc (2 at 3.16, 1 at 3.17 and 3 at 3.23 Å)", "Ru1": "8 Sc (4 at 2.75 and 4 at 2.79 Å), 4 Ru at 3.20 Å and 2 Pt at 3.20 Å", "Ru2": "8 Sc (4 at 2.74 and 4 at 2.77 Å) and 6 Ru (4 at 3.20 and 2 at 3.22 Å)", "Ru3": "8 Sc (2 at 2.76 and 6 at 2.78 Å), 2 Pt at 3.20 Å and 4 Ru (2 at 3.20 and 2 at 3.22 Å)", "Pt": "8 Sc (4 at 2.80 and 4 at 2.81 Å) and 6 Ru at 3.20 Å"}, "lowest_mixture_of_other_formulas": [{"formula": "Sc4Ru3Pt", "space_group": "R-3m", "share_of_atoms": 0.667, "formation_energy_eV_per_atom": -0.826, "structure_is_from": "Alexandria"}, {"formula": "ScRu", "space_group": "Pm-3m", "share_of_atoms": 0.333, "formation_energy_eV_per_atom": -0.559, "structure_is_from": "the Materials Project"}], "energy_above_that_mixture_meV_per_atom": -1}, "notes_on_the_results": {"notes": ["The relaxed crystal is itself among the listed phases, one from Alexandria.", "No lower state came from starting with parallel or opposed spins."]}, "run_times": {"relaxation_and_ground_state": ["The learned potential PET-MAD, first guess at the structure, which DFT may not use (12 atoms): 9 s on 4 vCPUs (AMD EPYC).", "r²SCAN single point, 11 runs (12 atoms): from 9 s (160 k-points, light settings) to 36 s (160 k-points, spin-polarised, light settings) on 4 vCPUs (AMD EPYC), summing to 4.0 min.", "r²SCAN relaxation, 2 runs (12 atoms): 10 s (192 k-points, 5 steps) and 20 s (432 k-points, 7 steps) on 16 vCPUs (AMD EPYC).", "r²SCAN single point with band energies (12 atoms, 216 k-points, bands at 214 k-points): 9 s on 16 vCPUs (AMD EPYC).", "r²SCAN single point with density of states (12 atoms, 135 k-points, 1,080-point k-mesh for the density of states): 9 s on 16 vCPUs (AMD EPYC).", "r²SCAN+SOC single point with density of states (12 atoms, 135 k-points, 1,080-point k-mesh for the density of states): 34 s on 16 vCPUs (AMD EPYC).", "Together these used 38 vCPU-minutes."]}}